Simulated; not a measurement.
{"formula": "YAuZn4", "space_group": "Cmcm", "property": "optical response and colour of a metal", "method": {"name": "r²SCAN", "program": "dft", "known_error": "In our tests on 21 metals, its reflectance near 633 nm missed the measured one by 4 percentage points in the median, but by 19 to 28 in copper, TiN and AuAl₂, and in an earlier test by 38 in VN."}, "notes": ["The spectrum is that of independent particles, without local fields or spin–orbit coupling. The free electrons' damping isn't calculated, but taken as 0.1 eV. The transitions between bands are smeared by 0.1 eV, and their lifetimes, which would smooth peaks and dips, are left out.", "A reflectance is a flat surface's at normal incidence, and the colour is that of its mirror reflection in daylight. They and ε are means over polarisations. The film is free-standing and has that mean ε, and the sunlight is AM1.5G. The sphere is far smaller than the wavelength, and a value for a range is a mean over photon energy.", "The lowest plasmon is taken as the first energy at which ε₁ rises through zero with an ε₂ under 2, or under 5 if that zero is sharp. The strongest peak of energy loss can lie far higher. Over 8 eV ε₁ often grazes zero, so the plasmon can be many eV wide, and another zero could have counted. Its energy hasn't been tested against measurement."], "values": {"unscreened_plasma_energy_of_free_electrons_eV": 4.98, "least_unscreened_plasma_energy_over_polarisations_eV": 4.1, "polarisation_of_plasmon_and_onset": "along a", "lowest_plasmon_eV": 13.02, "interband_onset_eV": null, "reflectance_percent": {"450 nm": 58, "550 nm": 64, "633 nm": 70, "650 nm": 72}, "permittivity_at_633_nm": {"ε1": -13, "ε2": 14}, "interband_ε2": {"0.5 eV": 91, "0.75 eV": 64, "1 eV": 45, "1.25 eV": 38, "1.5 eV": 30, "2 eV": 14, "3 eV": 9.8, "5 eV": 7.0}, "plasmonic_quality_−ε1/ε2_at_633_nm": 0.93, "colour_CIELAB": {"L*": 84, "a*": 2, "b*": 5, "C*": 5}, "sunlight_absorbed_by_an_opaque_piece_percent": 29, "daylight_through_a_10_nm_film_percent": 29, "width_of_hyperbolic_range_eV": 0.0, "absorption_of_a_small_sphere_in_water_um2_per_um3": {"400 to 700 nm": 19, "700 to 1350 nm": 3.3}, "mean_interband_ε2_from_800_to_2500_nm": 50}, "structure": {"cell": {"a": 4.071, "b": 15.835, "c": 6.628}, "sites": [["Y", "4c", 0, 0.381, 0.25], ["Au", "4c", 0, 0.7361, 0.25], ["Zn", "4a", 0, 0, 0], ["Zn", "4c", 0, 0.5699, 0.25], ["Zn", "8f", 0, 0.1639, 0.0596]], "relaxed_in": "r²SCAN", "starting_structure": "a calculated one from the Alexandria database"}, "ground_state": {"method": "r²SCAN", "program": "dft", "energy_above_hull_meV_per_atom": 92, "magnetic_order": "none"}, "notes_on_the_results": {"notes": ["The free electrons' plasma energy is 4.98 eV (6.1 along a, 4.5 along b and 4.1 along c). The plasmon is given for light polarised along a, where the crystal conducts best. With the transitions between bands, the lowest plasmon lies at 13.02 eV, where that polarisation's ε₁ rises through zero and ε₂, with the free electrons' part, is 0.87.", "For light polarised along a, the ε₂ of the transitions between bands is already over 1 at 0.3 eV, the lowest energy that is looked at, so no onset is given. A clear window, in which it stays under 1 just above the plasmon, is looked for only where the plasmon lies under 5 eV.", "At 633 nm, by axis, ε is −18 + 11i along a, −7.2 + 12i along b and −14 + 20i along c. Depending on the polarisation, it reflects 80% along a, 61% along b and 70% along c, a contrast of 19 points.", "The absorption of a small sphere of it in water has no strong, clear peak between 0.5 and 5 eV, but rises to 75 μm² per μm³ by 5 eV. The sphere's plasmon needs ε₁ near −3.5 and a small ε₂."]}, "run_times": {"this_property": ["r²SCAN single point with independent-particle optics (12 atoms, 360 k-points, 180-point k-mesh for the optics, 153 bands, k·p interpolation between the k-points): 3.6 min on 4 vCPUs (Intel Xeon)."]}}